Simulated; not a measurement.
{"material": "A free film of monoclinic (P2₁/c) Hf0.5Zr0.5O2 with (100) faces, 6 layers of cations thick, at its crystal's own lattice, with 1 × (HCl taken up) on each face of the cell", "series": ["A free film of monoclinic (P2₁/c) Hf0.5Zr0.5O2 with (100) faces, 6 layers of cations thick, at its crystal's own lattice, with both faces ended alike. What changes is the ending.", "A free film of Hf0.5Zr0.5O2 with faces that come from the fluorite cube's {100}, 6 layers of cations thick, at its crystal's own lattice, with 1 × (HCl taken up) on each face of the cell. What changes is the phase and its face.", "A free film of a compound in the phase monoclinic (P2₁/c) with (100) faces, 6 layers of cations thick, at its crystal's own lattice, with 1 × (HCl taken up) on each face of the cell. What changes is the compound.", "A free film of monoclinic (P2₁/c) Hf0.5Zr0.5O2 with (100) faces, 6 layers of cations thick, at its crystal's own lattice, with n × (HCl taken up) on each face of the cell. What changes is the number n."], "method": "Plane-wave PAW DFT in VASP 6.6.1, with static nuclei and a 600 eV cutoff, on a neutral periodic film of Zr6Hf6O24H2Cl2 with 14 Å of vacuum and a dipole correction. It was cut from the crystal's r²SCAN+rVV10 structure (indexed on a cell of 5.107, 5.209 and 5.268 Å at 90.0°, 99.2° and 90.0°), with a face of 5.209 × 5.268 Å at 90.0°. Hf and Zr fill alternate planes, which cross the film. Energies are on a 2×2 k-mesh that is shifted off Γ. Levels are on a 2×2 one with Γ, which can miss a band's edge, and so are HSE06's energies, as differences from r²SCAN+rVV10's. One-shot HSE06 is HSE06's energy and levels on r²SCAN+rVV10's orbitals, without self-consistency. There is no vibrational energy, substrate or electrode. The learned potential PET-MAD, with an electrostatic term of ours, relaxed 423 arrangements of a face on 1 cut of the crystal, with the inside held, and then 46 whole films. It also relaxed 10 starts made from the forms that like films take at another thickness or strain, in a smaller cell or in a like compound, or from its own with Hf and Zr exchanged. This film comes from such a start. With steps from PET-MAD, r²SCAN+rVV10 relaxed 6 structures, and this is the lowest that keeps the phase. The others ended +0.04, +0.05, +0.06, +0.06 and +0.08 eV from it. No larger cell was searched, and no other phase unless this film or a like one fell into it. Every atom was free, with no symmetry. The other functionals' values are single points on that structure and on its crystal's. By our own marks, a film keeps its phase if at most a twentieth of its middle layers' bonds break, as few are new, and as vectors they lie within 0.42 Å of the crystal's on average. A bond that moves by over 1.2 Å counts as broken.", "known_errors": ["We have no measured energy for this sort of ending.", "The crystals' ionisation energies in HSE06, one-shot or self-consistent, against 9 from photoemission on oxides and GaN: 7% off on average (our mark is 10%), and 3 are too large in size; the changes between them are 71% off (mark 50%), and 24 of 27 go the right way. This missed our marks.", "A search with twice the effort, from another seed, found a lower form, by over 0.02 J/m², in 3 of 34 films with an ending or moved ions that keep their phase. The largest gain was 0.09 J/m², or 8% of their mean surface energy.", "The records give the forms so found, but a film with no such start may have missed as much.", "With hydrogen on the faces, the levels depend on which of several nearly tied arrangements is lowest. In 33 of our first 94 watered films with several forms, those within 0.1 eV of each other differed by over 0.5 eV in the vacuum's step, and by up to 1.9 eV, or 30% of an ionisation energy.", "In PBEsol, Quantum ESPRESSO's energies for each area differ from VASP's by 1.1% on average, in 82 of our bare films.", "On average over the 306 of our bare Hf0.5Zr0.5O2 films that had both, one-shot HSE06 differs from self-consistent HSE06 by 0.2% in the energy for each area, +0.05 eV (+0.6%) in the ionisation energy and +0.13 eV (+2.4%) in the gap."], "doubts": ["It was cut through a plane of cations, which left at least one face grooved or stepped, with its outer plane only partly filled. Its layers here are equal groups of cations in order of their heights as cut, and one may span two planes."], "thickness_at_the_crystal's_density_nm": 1.51, "r²SCAN+rVV10_phase": "Of the 53 bonds that its middle has as cut, it has broken 0, and it has made 0 new. As vectors they lie 0.03 Å from the crystal's. The coordination there is 6.7. So it keeps its phase.", "energies": {"about": "The film's energy over that of its crystal and the gases, for the area of its two faces, so it's their mean. The cell takes up 2 HCl, as free molecules at 0 K.", "surface_energy_J_per_m2": {"r²SCAN+rVV10": 0.807, "r²SCAN": 0.644, "PBEsol": 0.599, "LDA": 0.682, "one-shot HSE06": 0.547, "HSE06": 0.542, "spread_as_percent_of_the_main_value": 33}, "the_compound's_usual_phase": "monoclinic (P2₁/c)", "the_film's_energy_over_that_phase's_crystal_and_the_gases_meV_per_cation": {"r²SCAN+rVV10": 230.4, "r²SCAN": 183.7, "PBEsol": 171.1, "LDA": 194.7, "one-shot HSE06": 156.2, "HSE06": 154.8}, "coverage": "3.64 × (HCl taken up) per nm²", "energy_of_the_change_from_the_bare_film_eV": {"for": "each (HCl taken up)", "r²SCAN+rVV10": -2.153, "r²SCAN": -2.042, "PBEsol": -1.88, "LDA": -2.116, "one-shot HSE06": -2.005, "HSE06": -2.008, "methods_agree_on_the_sign": "yes"}}, "r²SCAN+rVV10_stress": {"about": "The film's stress beyond its crystal's, as the mean of its two faces. It's positive where a face would shrink, and x is along the cell's first axis.", "surface_stress_N_per_m": {"xx": -0.39, "yy": -1.4, "xy": -0.59}}, "levels_eV": {"the_top's_vacuum_over_the_bottom's": {"r²SCAN+rVV10": -1.18, "r²SCAN": -1.18, "PBEsol": -1.08, "LDA": -1.07, "HSE06": -1.25}, "about_the_edges": "Against the vacuum beside each face. The film's own edges are its last filled and first empty levels, wherever in the film they lie. The crystal's edges are those of the bulk, placed by the mean potential at the middle layers' cations, so they leave out surface states and confinement.", "the_film's_own_edges": {"r²SCAN+rVV10": {"top": {"ionisation_energy": 7.54, "electron_affinity": 3.24}, "bottom": {"ionisation_energy": 8.72, "electron_affinity": 4.41}, "gap": 4.31}, "one-shot HSE06": {"top": {"ionisation_energy": 8.31, "electron_affinity": 2.78}, "bottom": {"ionisation_energy": 9.49, "electron_affinity": 3.95}, "gap": 5.54}, "HSE06": {"top": {"ionisation_energy": 8.23, "electron_affinity": 2.84}, "bottom": {"ionisation_energy": 9.48, "electron_affinity": 4.09}, "gap": 5.39}}, "the_crystal's_edges": {"r²SCAN+rVV10": {"top": {"ionisation_energy": 7.66, "electron_affinity": 3.39}, "bottom": {"ionisation_energy": 8.83, "electron_affinity": 4.57}, "gap": 4.27}, "one-shot HSE06": {"top": {"ionisation_energy": 8.39, "electron_affinity": 2.94}, "bottom": {"ionisation_energy": 9.57, "electron_affinity": 4.12}, "gap": 5.45}, "HSE06": {"top": {"ionisation_energy": 8.36, "electron_affinity": 3.01}, "bottom": {"ionisation_energy": 9.61, "electron_affinity": 4.26}, "gap": 5.35}}, "change_in_the_crystal's_ionisation_energy_from_the_bare_film_as_the_faces'_mean": {"r²SCAN+rVV10": 0.42, "one-shot HSE06": 0.42, "HSE06": 0.41, "methods_agree_on_the_sign": "yes"}}, "r²SCAN+rVV10_structure": {"about": "Coordinations are Hoppe's effective ones, with their weighted bond lengths. An anion's charge is Bader's, with its hydrogens'. A face's anions are those down to 1.2 Å under its outer layer of cations.", "space_group_within_0.05_A": "P1", "its_cut_leaves_two_like_faces": false, "the_crystal": {"coordination": 6.7, "bond_A": 2.134, "bader_charge_e": 2.66, "anions": ["4 O on 3 cations at 2.09 Å, -1.31 e", "4 O on 4 cations at 2.20 Å, -1.36 e"]}, "layers_of_cations_from_the_top": {"coordination": [5.6, 6.7, 6.8, 6.7, 6.8, 5.6], "bond_A": [2.106, 2.139, 2.13, 2.143, 2.127, 2.128], "bader_charge_e": [2.57, 2.68, 2.65, 2.67, 2.65, 2.61]}, "each_face's_anions_and_any_foreign_ones_inside": {"top": ["1 Cl on 1 cation at 2.35 Å, -0.66 e", "3 O on 3 cations at 2.10 Å, -1.29 e", "1 OH on 3 cations at 2.27 Å, -0.69 e"], "bottom": ["1 Cl on 1 cation at 2.36 Å, -0.64 e", "1 O on 2 cations at 1.95 Å, -1.22 e", "2 O on 3 cations at 2.08 Å, -1.30 e", "1 OH on 2 cations at 2.14 Å, -0.66 e"]}, "cell_A": [[5.209, 0.0, 0.0], [0.0, 5.268, 0.0], [0.0, 0.0, 32.9]], "fractional_positions": {"Cl": "0.6950 0.0676 0.7866; 0.0807 0.9078 0.2134", "H": "0.1387 0.4743 0.7210; 0.6426 0.4620 0.2956", "Hf": "0.5520 0.0975 0.7189; 0.0339 0.0947 0.6590; 0.5363 0.2710 0.5751; 0.0376 0.2564 0.5063; 0.5369 0.4268 0.4214; 0.0348 0.4125 0.3537", "O": "0.2529 0.3685 0.7052; 0.2706 0.8784 0.6995; 0.7513 0.3407 0.6854; 0.7493 0.8544 0.6852; 0.3401 0.2637 0.6299; 0.1562 0.7629 0.6277; 0.8375 0.1126 0.6056; 0.6513 0.6137 0.6051; 0.2566 0.0272 0.5487; 0.2397 0.5217 0.5484; 0.7556 0.4991 0.5325; 0.7387 0.0046 0.5324; 0.1515 0.9161 0.4755; 0.3368 0.4146 0.4748; 0.8375 0.2671 0.4528; 0.6527 0.7650 0.4521; 0.2371 0.6719 0.3950; 0.2580 0.1803 0.3946; 0.7412 0.1655 0.3795; 0.7497 0.6597 0.3784; 0.1613 0.1052 0.3200; 0.2639 0.6305 0.3170; 0.6619 0.9718 0.3005; 0.8257 0.4871 0.2986", "Zr": "0.4664 0.6105 0.6597; 0.9575 0.7693 0.5744; 0.4563 0.7571 0.5062; 0.9555 0.9250 0.4213; 0.4562 0.9199 0.3504; 0.9907 0.8443 0.2830"}}, "notes_on_the_results": {"doubts": ["It lies on another cut of the crystal than the one that breaks the fewest bonds, on which it ended higher or left its phase. Like films may lie on either cut, and a difference between them can be mainly due to that.", "The bare film that its change counts from lies on another cut of the crystal, so that change includes rearranging the film from one cut to the other."]}, "run_times": ["a crystal's r²SCAN+rVV10 relaxation in VASP, with steps from PET-MAD (12 atoms): 255 s on 16 vCPUs (AMD EPYC).", "a search of the faces with the learned potential PET-MAD, 5 runs (36 to 40 atoms): 131 to 169 s each on 16 vCPUs (AMD EPYC, Intel Xeon).", "a film's r²SCAN+rVV10 relaxation in VASP, with steps from PET-MAD, 9 runs (36 to 40 atoms): 414 to 985 s each on 16 vCPUs (AMD EPYC, Intel Xeon).", "relaxations with the learned potential PET-MAD, 4 runs (36 to 40 atoms): 15 to 39 s each on 8 vCPUs (AMD EPYC, Intel Xeon).", "a film's single points in VASP, in r²SCAN+rVV10, r²SCAN, PBEsol and the LDA, with Bader's charges by critic2, 2 runs (36 to 40 atoms): 462 to 831 s each on 16 vCPUs (AMD EPYC, Intel Xeon).", "a film's one-shot HSE06 single point in VASP, after one in r²SCAN+rVV10, 2 runs (36 to 40 atoms): 462 to 522 s each on 16 vCPUs (AMD EPYC).", "a film's HSE06 single point in VASP, after one in r²SCAN+rVV10, 2 runs (36 to 40 atoms): 2,430 to 3,962 s each on 32 vCPUs (AMD EPYC).", "a crystal's single points in VASP, in r²SCAN+rVV10, r²SCAN, PBEsol and the LDA, with Bader's charges by critic2 (12 atoms): 189 s on 8 vCPUs (AMD EPYC).", "a crystal's one-shot HSE06 single point in VASP, after one in r²SCAN+rVV10, 2 runs (12 atoms): 116 to 210 s each on 8 vCPUs (AMD EPYC).", "a crystal's HSE06 single point in VASP, after one in r²SCAN+rVV10 (12 atoms): 523 s on 16 vCPUs (Intel Xeon).", "a crystal's single points in VASP, in r²SCAN+rVV10, r²SCAN, PBEsol and the LDA, with Bader's charges by critic2 (12 atoms): 322 s on 16 vCPUs (AMD EPYC).", "a crystal's HSE06 single point in VASP, after one in r²SCAN+rVV10 (12 atoms): 929 s on 32 vCPUs (AMD EPYC).", "a molecule's r²SCAN+rVV10 relaxation in VASP, and its single points in the other functionals (2 atoms): 239 s on 16 vCPUs (AMD EPYC)."]}